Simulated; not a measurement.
{"material": "amorphous Zr₅₁Y₄₉", "nominal_atomic_percent": {"Y": 49.0, "Zr": 51.0}, "how_its_cells_were_made": "The learned potential PET-MAD-S 1.6 cooled 6 melts of about 100 atoms (starting temperature 1800 to 2000 K) at 14 to 16 K/ps, with its pressure corrected to DFT's, to 45% of their starting temperature, and then to 300 K in a few ps. VASP, in r²SCAN at one k-point, without spin, then relaxed each glass's atoms and volume at 0 K. So fast a quench leaves more disorder than a real glass has, and the composition may really crystallise or unmix.", "cell": "Number 2 of 6. One cell's values scatter about the glass's.", "atoms_in_the_cell": {"Y": 50, "Zr": 52}, "structure": {"method": "A learned potential's quench, relaxed in r²SCAN by VASP.", "cubic_cell_side_angstrom": 14.158, "positions_angstrom": {"Y": [[0.64, 10.66, 9.03], [8.06, 11.13, 14.12], [1.59, 6.15, 8.4], [8.14, 7.08, 7.38], [11.46, 9.22, 11.66], [7.2, 8.58, 2.12], [6.02, 0.82, 2.94], [13.9, 4.09, 4.94], [13.43, 12.54, 2.91], [12.18, 3.68, 1.18], [5.52, 3.27, 11.75], [0.89, 13.66, 13.9], [13.38, 2.49, 8.62], [6.39, 6.96, 10.44], [6.82, 0.15, 13.22], [11.42, 2.0, 6.08], [2.37, 2.76, 7.0], [10.27, 12.86, 12.1], [3.3, 2.95, 3.69], [6.41, 11.79, 3.19], [9.39, 2.27, 13.27], [2.7, 12.84, 3.18], [5.17, 0.73, 8.96], [12.41, 2.66, 12.02], [12.97, 5.46, 10.34], [11.55, 10.87, 0.45], [6.92, 12.91, 6.56], [4.5, 12.15, 0.16], [3.48, 1.17, 0.86], [3.22, 5.93, 11.38], [11.32, 6.09, 13.11], [11.94, 0.3, 0.3], [8.63, 5.38, 1.19], [13.13, 10.93, 6.04], [10.47, 8.05, 1.81], [10.5, 12.89, 6.5], [2.4, 11.67, 11.62], [11.17, 5.26, 7.14], [5.65, 9.2, 13.02], [6.38, 9.98, 8.35], [1.84, 2.93, 10.81], [9.97, 11.39, 3.47], [0.37, 0.53, 5.35], [12.28, 8.24, 8.56], [10.74, 8.23, 5.14], [5.83, 12.06, 10.98], [2.66, 6.14, 5.06], [10.65, 4.64, 3.9], [0.67, 8.27, 11.4], [14.01, 7.65, 5.73]], "Zr": [[9.69, 7.0, 10.26], [7.75, 9.69, 5.38], [3.66, 0.42, 11.92], [3.48, 4.5, 0.33], [0.58, 5.53, 13.35], [4.13, 9.43, 2.01], [3.79, 9.04, 10.16], [1.95, 9.89, 4.21], [7.92, 6.58, 4.36], [13.87, 0.05, 10.95], [4.52, 10.99, 5.56], [13.51, 11.41, 12.11], [11.6, 11.67, 9.42], [8.84, 8.04, 13.05], [13.47, 13.46, 8.12], [5.83, 6.03, 13.74], [13.38, 9.48, 2.83], [5.79, 2.23, 6.26], [8.45, 9.94, 10.85], [0.95, 2.74, 14.01], [2.59, 9.09, 7.01], [9.63, 9.95, 7.96], [6.42, 3.1, 0.51], [8.94, 13.76, 1.64], [8.71, 12.66, 9.29], [2.05, 14.12, 9.08], [1.48, 10.38, 0.81], [8.79, 1.55, 7.71], [7.13, 4.1, 8.63], [5.12, 8.13, 4.71], [12.95, 6.56, 2.82], [8.01, 1.51, 10.42], [0.1, 1.47, 2.39], [5.53, 5.06, 6.01], [4.73, 7.28, 7.73], [10.94, 0.68, 9.73], [1.7, 7.64, 2.3], [1.06, 4.72, 2.1], [1.99, 12.27, 6.44], [4.34, 4.21, 8.85], [2.88, 7.75, 13.8], [6.42, 4.13, 3.31], [13.62, 8.16, 0.23], [8.32, 3.78, 5.78], [11.3, 0.7, 3.31], [3.75, 11.65, 8.53], [9.97, 3.77, 9.73], [8.7, 0.71, 4.68], [8.84, 2.46, 2.33], [8.33, 5.05, 12.14], [4.13, 0.09, 5.66], [4.68, 6.42, 2.31]]}}, "density": {"method": "The volume that VASP's r²SCAN gave after the learned potential's quench.", "known_error": "Against 31 measured amorphous metals it was 3% high on average, and its root-mean-square error in a change was 9%.", "g_per_cm3": 5.38}, "resistivity": {"method": "Calculated by the Kubo–Greenwood formula, in r²SCAN without spin, by our plane-wave PAW DFT code, at 500 eV on a shifted 3×3×3 mesh. The formula's delta function is broadened to a half-width of 0.1 eV at 1/e of its height. The conductivity is averaged over the axes. The structure is VASP's relaxed one, with no thermal motion, so the temperature enters only by the Fermi function. Spin–orbit coupling, localisation beyond the cell, and a real sample's impurities, voids and surfaces are left out.", "known_error": "It narrowly missed our bar on 93 measured amorphous metals with under 40% of Mn, Fe and Co. It was about 10% low on average, and the root-mean-square error of the logarithm was 26% (32% among films), against 53% for one constant. By a split made afterwards, the 71 that are based on transition metals give 21% against 28%, with 83% of clearly different pairs in the right order, where our bar is 85%. All ten that measure over 300 µΩ cm came out at 0.4 to 0.7 of that. Only one of the 93 held nitrogen, and none was a boride or phosphide of an early transition metal.", "cautions": ["Some of these results are doubtful; see the notes after them."], "at_300_k_microohm_cm": 208.0, "at_other_broadenings_microohm_cm": {"0.05 eV": 213.0, "0.2 eV": 199.0, "0.4 eV": 187.0}, "notes_on_the_results": {"cautions": ["In this cell, Bragg reflections are stronger than in most of our glasses, and such partial order can lower the resistivity.", "The ten checked alloys that were calculated at over 200 µΩ cm came out at 0.5 to 1.4 of their measured values, and mostly too low."]}}, "density_of_states": {"method": "Our sums over the same levels, in r²SCAN without spin, by our plane-wave PAW DFT code, each broadened by exp(−x²/s²) with s = 0.15 eV, and counting both spins.", "known_error": "It wasn't checked against measurements. A measured Sommerfeld coefficient is larger than the bare one, by the electrons' coupling to vibrations and spins.", "at_the_fermi_level_per_ev_and_atom": 1.2}, "run_times": ["r²SCAN ground state and Kubo–Greenwood sums in our DFT code (102 atoms): 586 s on 16 vCPUs (AMD EPYC)."]}